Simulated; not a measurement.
{"formula": "Y2HfPd9", "space_group": "P4/mmm", "property": "electric field gradients and quadrupole couplings", "method": {"name": "r²SCAN", "program": "our DFT code", "known_error": "In our tests on 74 crystals, 83 quadrupole couplings of various elements lay typically 10% from the measured ones, and within 25% four times in five, though small ones can be far off."}, "notes": ["The gradients are for atoms at rest. Vzz is the tensor's principal value of largest size. A coupling is the size of eQVzz/h, for the isotope's tabulated quadrupole moment Q (Stone, IAEA, INDC(NDS)-0833, 2021). A site's number counts its element's sites in the structure's order.", "Spin–orbit coupling is left out, which can move the gradients at and beside Hf. In our tests it moved some heavy elements' by next to nothing, and Bi's in Bi₂Se₃ by over half.", "At Pd1, Pd2, Pd3 and Pd4, a coarser mesh of k-points may change the gradient by up to a quarter, or by 0.04 × 10²¹ V/m² where it is small."], "caution": "Some of these results are doubtful; see the notes after them.", "structure": {"cell": {"a": 4.055, "c": 12.175}, "sites": [["Y", "2g", 0, 0, 0.332], ["Hf", "1a", 0, 0, 0], ["Pd", "1c", 0.5, 0.5, 0], ["Pd", "2e", 0, 0.5, 0.5], ["Pd", "2h", 0.5, 0.5, 0.3289], ["Pd", "4i", 0, 0.5, 0.1573]], "relaxed_in": "r²SCAN", "starting_structure": "a calculated one from the Alexandria database"}, "values": {"sites": {"Y": {"Vzz_1e21_V_per_m2": null}, "Hf": {"Vzz_1e21_V_per_m2": -2.29, "asymmetry": 0.0, "Vzz_axis": "along c", "isotope": "177Hf", "quadrupole_coupling_size_MHz": 187, "highest_NQR_line_MHz": 40.0}, "Pd1": {"Vzz_1e21_V_per_m2": -8.63, "asymmetry": 0.0, "isotope": "105Pd", "quadrupole_coupling_size_MHz": 138, "highest_NQR_line_MHz": 41.3}, "Pd2": {"Vzz_1e21_V_per_m2": -10.7, "asymmetry": 0.11, "isotope": "105Pd", "quadrupole_coupling_size_MHz": 172, "highest_NQR_line_MHz": 51.3}, "Pd3": {"Vzz_1e21_V_per_m2": -10.9, "asymmetry": 0.0, "isotope": "105Pd", "quadrupole_coupling_size_MHz": 174, "highest_NQR_line_MHz": 52.3}, "Pd4": {"Vzz_1e21_V_per_m2": -10.1, "asymmetry": 0.11, "isotope": "105Pd", "quadrupole_coupling_size_MHz": 161, "highest_NQR_line_MHz": 48.0}}}, "ground_state": {"method": "r²SCAN", "program": "our DFT code", "energy_above_hull_meV_per_atom": 0, "magnetic_order": "none"}, "notes_on_the_results": {"notes": ["In 10²¹ V/m², Vzz comes out as +0.4 (asymmetry 0.00) at Y. That isn't given as a value, since it changes much with the k-points.", "At Hf, a coarser mesh of k-points changes the gradient by 11%.", "The gradient at Pd1, Pd2, Pd3 and Pd4 is what is left of large parts that cancel. In our repeats of gradients over 0.3 × 10²¹ V/m² that passed our other checks, our DFT code's and VASP's sizes differed by over a quarter at 3 of 36 sites of Pd and 12 of 55 of Pt."]}, "run_times": {"this_property": ["Our DFT code, r²SCAN single point with electric field gradients (12 atoms, 968 k-points): 15 s on 16 vCPUs (AMD EPYC).", "Our DFT code, r²SCAN single point with electric field gradients (12 atoms, 432 k-points): 24 s on 4 vCPUs (AMD EPYC).", "Together these used 5.6 vCPU-minutes."]}}